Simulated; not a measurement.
{"formula": "Bi2CdS4", "space_group": "C2/m", "property": "relaxed structure and ground state", "method": {"name": "PBEsol", "program": "VASP 6.6.1", "in_general": "The crystal is relaxed with density functional theory in VASP, a plane-wave PAW code, using PBEsol, a GGA functional, with spin. DFT starts from a learned potential's guess (PET-MAD or PET-OMat) where that lies near the starting structure, and from the starting structure too where the guess goes far. A few collinear magnetic orders are tried wherever a moment survives, and the relaxation keeps the starting symmetry unless such an order lowers it. All this is at 0 K, for perfectly ordered crystals, without zero-point energy, spin–orbit coupling, a Hubbard U or long-range dispersion forces. VASP gives the energies, forces and stresses, and our own optimiser moves the atoms and the cell, with the stress corrected for the finite cutoff.", "caveats": ["Spin–orbit coupling, which is left out, may narrow or close this gap. In our tests on 266 insulators with bismuth, pooled over methods from PBE and r²SCAN to hybrids and G₀W₀, it took 0.45 eV off the gap in the median, and up to 1.7."]}, "values": {"volume_Å3_per_atom": 23.93, "density_g_per_cm3": 6.53, "formation_energy_eV_per_atom": -0.448, "band_gap_eV": 1.22, "least_direct_gap_eV": 1.37, "magnetic_order": "none"}, "structure": {"cell": {"a": 13.012, "b": 3.963, "c": 14.487, "beta": 116.24}, "sites": [["Bi", "4i", 0.2145, 0, 0.3675], ["Bi", "4i", 0.346, 0, 0.1426], ["Cd", "2a", 0, 0, 0], ["Cd", "2c", 0, 0, 0.5], ["S", "4i", 0.004, 0, 0.1761], ["S", "4i", 0.1728, 0, 0.6823], ["S", "4i", 0.3341, 0, 0.9558], ["S", "4i", 0.3924, 0, 0.558]], "relaxed_in": "PBEsol", "starting_structure": "a calculated one from the Open Quantum Materials Database", "before_relaxation": {"space_group": "C2/m", "cell": {"a": 13.383, "b": 4.022, "c": 14.665, "beta": 116.51}, "sites": [["Bi", "4i", 0.2178, 0, 0.3686], ["Bi", "4i", 0.3482, 0, 0.1395], ["Cd", "2a", 0, 0, 0], ["Cd", "2c", 0, 0, 0.5], ["S", "4i", 0.0026, 0, 0.1753], ["S", "4i", 0.1722, 0, 0.6798], ["S", "4i", 0.332, 0, 0.9537], ["S", "4i", 0.389, 0, 0.5576]]}}, "notes_on_the_results": {"notes": ["Relaxed Bi₂CdS₄: space group C2/m, 14 atoms in the primitive cell, 23.93 Å³ per atom, 6.53 g/cm³", "Neighbours: Bi1 has 6 S at 2.71 to 2.91 Å [BiS₆ octahedron, angles 87 to 98°]. Bi2 has 7 S (5 at 2.64 to 2.91 and 2 at 3.31 Å). Cd1 and Cd2 have 6 S at 2.53 to 2.79 Å [CdS₆ octahedron, uneven bonds, angles 84 to 96°]. S1 has 1 Cd at 2.53 Å and 3 Bi (2 at 2.74 and 1 at 2.91 Å). S2 has 1 Cd at 2.60 Å and 4 Bi (2 at 2.74 and 2 at 3.31 Å). S3 and S4 have 3 Bi at 2.64 to 2.91 Å and 2 Cd at 2.76 to 2.79 Å. The shortest Bi–Cd distance is 3.89 Å, Bi–Bi 3.96 Å and Cd–Cd 3.96 Å.", "Formation energy: −0.448 eV per atom, from rhombohedral Bi (space group R-3m), hcp Cd (space group P6_3/mmc) and orthorhombic S₈ (space group Fddd).", "Magnetism: no moments survive from a start with parallel spins.", "Band gap (PBEsol): 1.22 eV, indirect, from a point near k = (0, 0.31, 0) to a point near k = (0.69, 0, 0.01). The least direct gap is 1.37 eV, at a point near k = (0.66, 0, −0.02). Spin–orbit coupling, which is left out, may narrow or close this gap. In our tests on 266 insulators with bismuth, pooled over methods from PBE and r²SCAN to hybrids and G₀W₀, it took 0.45 eV off the gap in the median, and up to 1.7. Here k is in the reciprocal axes of the conventional cell."]}, "run_times": {"this_calculation": ["The learned potential PET-MAD, first guess at the structure, which DFT may not use (14 atoms): 14 s on 4 vCPUs (AMD EPYC).", "VASP, PBEsol single point, 2 runs (14 atoms): 46 s (25 k-points, spin-polarised, light settings) and 74 s (80 k-points) on 16 vCPUs (Intel Xeon).", "The learned potential PET-OMat, finite-difference Hessian to precondition DFT's relaxation (14 atoms): 9 s on 4 vCPUs (Intel Xeon).", "VASP, PBEsol relaxation (14 atoms, 25 k-points, 5 steps): 2.6 min on 16 vCPUs (Intel Xeon).", "VASP, PBEsol single point with band energies (14 atoms, 36 k-points, bands at 163 k-points): 4.3 min on 16 vCPUs (Intel Xeon).", "Together these used 2.4 vCPU-hours."]}}